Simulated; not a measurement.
{"formula": "SiO2", "space_group": "P-1", "property": "refractive index and optical absorption", "method": {"name": "r²SCAN by independent particles, moved to HSE06's gap, without excitons, local fields, phonons or spin–orbit coupling", "program": "dft", "known_error": "In our tests on 54 crystals with direct gaps over 1.2 eV, it missed the refractive index measured below the gap by 3% on average, while Abbe numbers were about a quarter too high, and absorption near the edge was often only half the measured."}, "notes": ["The onsets share the error of HSE06's gap. In our tests on 19 crystals other than halides to which it gave over 6 eV, HSE06 missed the measured gap, mostly an edge of absorption, by 0.65 eV on average, and was usually too narrow.", "The remaining notes are on the crystal's structure and ground state.", "The gap in r²SCAN is typically 20 to 30% too narrow, by our tests."], "caution": "The crystal's structure or ground state is in some doubt; see the notes after the results.", "structure": {"cell": {"a": 7.376, "b": 11.418, "c": 11.572, "alpha": 104.87, "beta": 94.34, "gamma": 96.11}, "sites": [["Si", "2i", 0.0429, 0.2385, 0.0688], ["Si", "2i", 0.0793, 0.5355, 0.7413], ["Si", "2i", 0.2206, 0.4109, 0.9296], ["Si", "2i", 0.3007, 0.5585, 0.377], ["Si", "2i", 0.3331, 0.8654, 0.0569], ["Si", "2i", 0.3776, 0.6364, 0.1415], ["Si", "2i", 0.4065, 0.1435, 0.1447], ["Si", "2i", 0.4338, 0.6403, 0.6412], ["O", "2i", 0.0202, 0.6582, 0.8247], ["O", "2i", 0.0807, 0.5253, 0.367], ["O", "2i", 0.1051, 0.4373, 0.8176], ["O", "2i", 0.1145, 0.297, 0.9651], ["O", "2i", 0.1317, 0.8631, 0.9896], ["O", "2i", 0.2016, 0.1761, 0.1239], ["O", "2i", 0.2419, 0.5303, 0.0435], ["O", "2i", 0.2685, 0.5681, 0.6892], ["O", "2i", 0.3265, 0.7689, 0.1369], ["O", "2i", 0.3573, 0.624, 0.275], ["O", "2i", 0.3717, 0.6497, 0.5076], ["O", "2i", 0.3911, 0.4332, 0.3598], ["O", "2i", 0.3989, 0.0012, 0.142], ["O", "2i", 0.4167, 0.3772, 0.8908], ["O", "2i", 0.4772, 0.8272, 0.9597], ["O", "2i", 0.4922, 0.7766, 0.7267]], "relaxed_in": "r²SCAN", "starting_structure": "a calculated one from the Materials Project"}, "values": {"refractive_index_at_long_wavelengths": 1.36, "electronic_permittivity": 1.86, "refractive_index_at_589_nm": 1.37, "birefringence_at_long_wavelengths": 0.001, "birefringence_at_589_nm": 0.001, "abbe_number": 87, "onset_of_direct_absorption_at_1_per_μm_eV": 9.04, "onset_above_band_gap_eV": 1.42, "onset_of_direct_absorption_at_10_per_μm_eV": 9.52, "direct_absorption_at_589_nm_per_μm": 0, "efficiency_of_an_ideal_solar_cell_0.5_μm_thick_by_direct_absorption_percent": 0.0}, "measured": ["Measured on SiO2 (amorphous): electronic permittivity 2.13.", "Measured on SiO2 (phase not stated): electronic permittivity 2.3 (square of refractive index).", "Measured on SiO2 (phase not stated): electronic permittivity 2.3 (from n squared).", "Measured on SiO2 (quartz, P3121): refractive index 1.555 (average index).", "Measured on SiO2 (quartz, P3121): refractive index 1.553 (at 589.3 nm, 293 K).", "Measured on SiO2 (quartz, P3121): size of the birefringence 0.009 (approximate value).", "Measured on SiO2 (phase not stated): size of the birefringence 0.009.", "Measured on SiO2 (quartz (amethyst), P3121): size of the birefringence 0.009 (single crystal)."], "ground_state": {"method": "r²SCAN", "program": "dft", "energy_above_hull_meV_per_atom": 19, "magnetic_order": "none"}, "notes_on_the_results": {"notes": ["Every transition is moved up by 1.05 eV, which makes the least direct gap 7.66 eV, as in HSE06. The band gap in HSE06 is 7.63 eV, and without phonons nothing is absorbed between the two.", "The transition across r²SCAN's least direct gap, at Γ, is forbidden or nearly so: its Kane energy 2|p|²/m is under 0.01 eV. The first transition at that point whose mean Kane energy is 1 eV or more lies 1.67 eV higher.", "Direct absorption that is under 1 per μm, but can still matter in a thick piece, begins at the least direct gap of 7.66 eV.", "Some polarisation reaches 1 per μm at 8.95 eV, and at 9.14 eV all of them do, a spread of 0.18 eV. The first polarisation lies at 33° from a and the last at 33° from c, 85° apart.", "Up to 15 eV, the mean ε₂, smoothed by 0.1 eV, has a peak of 2.1 at 12.0 eV.", "The remaining notes are on the crystal's structure and ground state.", "The crystal lies 19 meV per atom above another structure of this formula, a measured one (COD 9005017) in space group P3_221."]}, "run_times": {"this_property": ["HSE06 single point with band energies (48 atoms, 6 k-points, bands at 6 k-points): 54 s on 32 vCPUs (AMD EPYC).", "r²SCAN single point with independent-particle optics (48 atoms, 24 k-points, 12-point k-mesh for the optics, 335 bands, k·p interpolation between the k-points): 81 s on 16 vCPUs (AMD EPYC).", "r²SCAN single point with independent-particle optics (48 atoms, 24 k-points, 1 k-point for the optics, 129 empty bands): 38 s on 16 vCPUs (AMD EPYC).", "Together these used 61 vCPU-minutes."]}}